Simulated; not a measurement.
{"formula": "Tl2HfI4Cl2", "space_group": "C2/m", "property": "spin–orbit splittings at the band edges", "method": {"name": "r²SCAN with spin–orbit coupling", "program": "dft", "known_error": "In our tests on 11 semiconductors with no atom heavier than tellurium, r²SCAN's split-off energies were typically 5% under the measured ones (in Carrier and Wei, arXiv:cond-mat/0403409), while its gaps are usually too narrow, and its spin splittings have had only one test against measurement (Sakano et al., arXiv:1205.3005)."}, "notes": ["The bands, and so the gap, were made self-consistent with spin–orbit coupling, with no atom moved.", "The crystal has an inversion, which with time reversal keeps every level twofold, so no band's spins are split.", "Coordinates of k are in the reciprocal axes of the conventional cell.", "The remaining notes are on the crystal's structure and ground state.", "The gap of a halide in r²SCAN+rVV10 is typically 25 to 35% too narrow, by our tests."], "caution": "The crystal's structure or ground state is in some doubt; see the notes after the results.", "structure": {"cell": {"a": 12.557, "b": 8.083, "c": 8.082, "beta": 130.5}, "sites": [["Tl", "4i", 0.2513, 0, 0.7943], ["Hf", "2a", 0, 0, 0], ["I", "8j", 0.0293, 0.249, 0.2774], ["Cl", "4i", 0.249, 0, 0.2056]], "relaxed_in": "r²SCAN+rVV10", "starting_structure": "a calculated one from the Alexandria database"}, "values": {"r²SCAN_gap_without_the_coupling_eV": 2.36, "r²SCAN_gap_with_the_coupling_eV": 2.27, "valence_top_at": "near k = (0.33, 0, 0.01)", "conduction_bottom_at": "Γ", "valence_spin_splitting_meV": 0, "valence_spin_splitting_coefficient_α_eV_Å": 0, "conduction_spin_splitting_meV": 0, "conduction_spin_splitting_coefficient_α_eV_Å": 0}, "ground_state": {"method": "r²SCAN+rVV10", "program": "dft", "energy_above_hull_meV_per_atom": 7, "magnetic_order": "none"}, "notes_on_the_results": {"notes": ["Without the coupling, neither edge is a threefold level that lies clear of the other bands, so no split-off energy is given.", "The remaining notes are on the crystal's structure and ground state.", "The crystal's relaxation moved far from the starting structure."]}, "run_times": {"this_property": ["r²SCAN single point, 2 runs (9 atoms): 8 s (3×3×3 k-mesh) and 18 s (5×5×5 k-mesh) on 4 vCPUs (Intel Xeon).", "r²SCAN single point with band energies, 2 runs (9 atoms, 3×3×3 k-mesh): 9 s (bands at 5 k-points) and 27 s (bands at 75 k-points) on 4 vCPUs (Intel Xeon).", "r²SCAN+SOC single point with band energies (9 atoms, 3×3×3 k-mesh, with a search for the band edges over many further k-points): 23 s on 16 vCPUs (Intel Xeon).", "Together these used 10 vCPU-minutes."]}}